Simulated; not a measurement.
{"material": "amorphous SiO₂/largely crystalline HfO₂ with an oxide layer of Nb, at 10.9×10¹⁴ cations/cm²", "family": "thinner and thicker dipole layers between amorphous silica and largely crystalline hafnia", "design": {"dopant": "Nb", "codopant": null, "share": 50, "cations": 12}, "added_cations_1e14_per_cm2": {"Nb": 10.88}, "method": "Learned potentials made this structure. NEP89 quenched the two films, and PET-MAD relaxed them, and then, with every mass set to 25 u, melted the middle of the stack at 5000 K, held it at 3200 K for 4.5 ps, cooled it to 1400 K in 9 ps and then to 100 K, and relaxed it. r²SCAN at 500 eV (PAW, Γ point, dipole correction) then relaxed it for up to 12 steps, towards 0.12 eV/Å. Atoms tagged 0 stayed where the potentials put them, and those tagged 2 moved as one body. The undoped stacks' and crystalline oxides' values were calculated beforehand in the DFT code, with the same PAW files. A threshold shift is the vacuum step of a blank, which is the same stack with a layer of HfO₂, less this stack's. The blank's layer has as many cations as this one. What HSE06 adds to the blank is taken from a blank with eight. No cell was tested for whether bonds still join the silica to the hafnia.", "check_against_measurements": "At this dose the method failed its check. With La, Al and Y, mean shifts from the blank were 0.37 V off, where predicting no shift gives 0.29, though the three came out in the measured order. From the stack with no layer, which wasn't the check's zero, they were 0.20 V off. The measured values were interpolated or scaled from other doses, and the other elements and quantities are unchecked at this one. No measured shift was compared for Nb.", "limits": "There is no silicon channel, gate metal or fixed charge, and the layer was put at the interface by hand. The potentials have no explicit long-range electrostatics. PET-MAD's energies favour large dipoles more than r²SCAN's do, so it probably exaggerates differences between layers. The slab's free faces can set its gap. The melt's height is fixed by an assumed volume for each oxide, which the added thickness mostly repeats.", "note": "This is one small glass. Its step scatters from glass to glass by 0.6 to 1.2 V, depending on the layer, so only the mean of many is a prediction. A state's shares are as the DFT code divides it among the atoms, and another division would give other shares.", "zero_of_the_shifts": "The blank only adds HfO₂ to HfO₂, which should shift nothing, yet its vacuum step lies 0.41 ± 0.05 V from that of the stack with no layer, for an unknown cause. So the zero of these shifts is unsure by about that much, and those from the blank were mostly more negative than the measured ones.", "threshold_shift_of_all_cells_V": {"mean": -0.447, "standard_error": 0.063, "cells": 127, "mean_from_the_stack_with_no_layer": -0.03}, "r2SCAN": {"vacuum_step_hafnia_less_silica_eV": -1.158, "slab_gap_eV": 2.717, "highest_filled_state_shares": {"Si": 0.0, "O": 0.94, "Hf": 0.06, "Nb": 0.0}, "lowest_empty_state_shares": {"Si": 0.01, "O": 0.31, "Hf": 0.01, "Nb": 0.67}, "threshold_shift_V": -0.694, "largest_force_left_eV_per_angstrom": 0.558, "dopants": {"Nb": {"effective_coordination_number": 4.81, "oxygen_bond_angstrom": 1.924, "share_of_its_oxygens_on_Si": 0.3, "share_of_its_oxygens_on_Hf": 0.42}}, "Si_O_Si_bridges": 41, "oxygens_on_one_Si": 14, "O_O_bonds": 0}, "structure_from_the_learned_potentials": {"cell_angstrom": [10.5, 10.5, 31.0], "elements": "Si O O O O O O Si O Si O O Si O Si Si O O O O O O O Si O Si Si Si O Si O O Si O Si O O O Si Si O O O O O O Si Si O O O O O O Si Si O O O O O Si Si O O O O Si O Si O Si Hf O O Hf O O Hf Hf Hf O O Hf O O Hf O O O O O O Hf Hf O O Hf O O O O O O O O Hf O O Hf O O Hf Hf O O Hf O O O O O O Hf O Hf O O O Hf O O O Hf Hf Hf Hf O O O O O Hf Hf O O O O O O Nb O Nb Nb O Nb O O O O Nb Nb O O O O O Nb Nb O Nb O O O Nb O O O O O O Nb O Nb O O", "tags": "111010101010111010011001010101100011111010010110000111001101001101000001211112221112221121212212111211121112221221221211222121111212212121212222111111111111111111111111111111111111111111", "positions_angstrom": [[6.738, 4.543, 11.904], [3.26, 10.187, 10.515], [0.68, 7.602, 14.116], [4.388, 4.452, 6.028], [2.369, 8.07, 11.645], [7.135, 4.186, 5.961], [2.26, 4.227, 11.249], [8.097, 5.47, 6.336], [8.591, 0.015, 10.626], [2.338, 1.19, 5.772], [6.428, 1.293, 9.785], [5.652, 2.505, 7.405], [5.867, 7.797, 9.562], [7.134, 6.796, 9.664], [9.368, 3.941, 13.05], [0.326, 8.301, 8.397], [9.563, 8.71, 12.312], [5.387, 7.601, 8.005], [7.51, 8.94, 6.939], [6.39, 9.246, 10.007], [4.959, 5.225, 19.919], [2.685, 3.723, 7.74], [7.8, 0.941, 7.529], [1.136, 3.024, 11.042], [9.202, 10.196, 5.383], [6.974, 0.066, 10.734], [0.176, 9.542, 5.715], [1.767, 0.303, 14.998], [9.549, 5.746, 5.635], [3.28, 1.241, 10.952], [7.532, 1.624, 17.039], [5.148, 8.707, 5.744], [6.307, 1.23, 8.177], [0.181, 9.492, 7.329], [2.018, 9.17, 10.512], [4.551, 9.017, 12.838], [9.695, 8.33, 9.57], [4.685, 7.418, 10.605], [7.302, 5.311, 9.057], [5.132, 10.328, 6.0], [7.765, 3.626, 12.87], [1.743, 5.409, 5.8], [5.978, 4.854, 8.242], [10.268, 3.323, 11.858], [0.517, 6.892, 7.607], [3.467, 2.001, 9.527], [3.936, 7.796, 12.0], [0.481, 6.482, 6.033], [0.49, 7.967, 5.247], [2.345, 2.781, 5.314], [3.814, 0.568, 5.454], [6.574, 0.185, 12.287], [1.793, 8.468, 9.092], [5.72, 1.802, 14.652], [2.765, 4.144, 6.17], [6.256, 7.944, 6.675], [7.406, 4.412, 10.418], [5.782, 9.92, 15.133], [8.501, 5.274, 7.912], [4.389, 1.49, 12.065], [6.557, 0.323, 5.337], [7.849, 10.387, 6.268], [10.278, 8.927, 13.756], [0.68, 10.024, 10.821], [1.267, 0.123, 5.143], [0.972, 2.71, 9.45], [5.297, 0.058, 7.626], [2.272, 2.344, 8.485], [1.971, 1.234, 7.356], [5.749, 4.013, 6.851], [7.004, 6.656, 6.056], [9.699, 9.378, 10.839], [10.153, 1.995, 25.422], [8.922, 1.28, 14.933], [2.302, 4.149, 22.172], [6.323, 5.529, 21.553], [0.034, 5.503, 19.172], [3.755, 3.743, 25.849], [2.313, 7.242, 24.327], [4.904, 5.492, 25.415], [7.46, 5.894, 14.513], [6.814, 7.491, 15.516], [6.263, 1.088, 19.376], [10.152, 5.494, 25.431], [6.153, 5.493, 23.83], [6.195, 0.242, 25.796], [6.356, 1.871, 21.475], [3.629, 8.957, 20.085], [9.004, 7.245, 25.857], [10.055, 10.392, 21.968], [9.007, 0.251, 25.857], [7.588, 0.344, 22.286], [9.005, 3.742, 25.852], [4.902, 8.989, 25.421], [4.267, 8.962, 22.089], [0.903, 8.987, 23.845], [1.067, 5.722, 16.404], [0.848, 5.657, 21.649], [3.535, 5.008, 17.186], [0.946, 3.745, 25.795], [7.635, 5.074, 20.08], [9.125, 8.991, 14.887], [0.616, 1.915, 20.449], [3.431, 8.991, 24.033], [2.455, 0.514, 18.534], [2.35, 7.392, 18.179], [8.542, 8.962, 21.68], [8.682, 1.995, 24.033], [0.947, 0.244, 25.795], [7.568, 7.244, 24.324], [5.331, 3.735, 21.863], [3.755, 7.242, 25.848], [10.154, 8.993, 25.432], [3.623, 3.874, 20.732], [8.682, 8.996, 24.046], [3.427, 5.492, 24.032], [4.395, 0.296, 19.476], [0.91, 1.993, 23.84], [2.311, 7.456, 22.198], [2.605, 10.32, 22.216], [0.901, 5.497, 23.844], [3.434, 1.991, 24.039], [6.196, 3.749, 25.796], [9.556, 2.233, 21.911], [3.756, 0.24, 25.852], [1.08, 9.147, 21.627], [2.494, 3.373, 19.018], [9.884, 3.708, 14.614], [7.723, 3.342, 22.254], [7.57, 0.245, 24.329], [7.514, 7.237, 22.209], [8.68, 5.495, 24.042], [6.195, 7.239, 25.791], [4.001, 6.973, 19.556], [7.566, 3.745, 24.324], [8.138, 0.582, 18.821], [4.902, 1.992, 25.428], [9.118, 6.38, 15.542], [6.156, 1.999, 23.845], [10.289, 8.438, 17.352], [0.946, 7.244, 25.805], [6.156, 8.988, 23.838], [2.317, 3.742, 24.323], [2.319, 0.241, 24.325], [0.781, 10.179, 13.849], [10.18, 4.114, 21.706], [4.868, 10.203, 17.465], [5.159, 4.121, 11.969], [5.245, 7.52, 18.138], [8.239, 9.403, 19.837], [0.384, 5.852, 14.649], [8.139, 6.825, 17.904], [9.707, 2.271, 16.072], [8.715, 5.227, 18.595], [6.764, 5.984, 12.668], [1.665, 5.009, 18.095], [10.208, 7.552, 21.601], [5.274, 10.451, 21.412], [1.902, 1.745, 11.673], [3.888, 6.396, 12.854], [5.018, 0.311, 13.464], [5.274, 8.384, 16.447], [7.533, 9.549, 17.212], [10.013, 1.206, 17.917], [5.001, 7.183, 21.414], [4.144, 1.973, 20.491], [8.702, 3.909, 17.331], [3.42, 4.625, 12.7], [4.579, 3.99, 16.055], [0.74, 3.456, 17.5], [8.588, 8.194, 16.538], [3.245, 0.522, 14.366], [1.68, 5.009, 13.655], [9.392, 5.57, 13.183], [5.952, 0.992, 16.343], [0.824, 9.383, 19.642], [2.368, 5.642, 20.014], [1.026, 1.618, 15.638], [8.392, 1.904, 20.324], [6.209, 4.761, 15.609], [1.887, 9.749, 16.243], [1.469, 8.997, 17.956], [3.926, 7.714, 15.645], [1.187, 1.901, 18.765], [3.74, 3.786, 14.412], [4.735, 2.405, 17.021]]}, "structure_after_r2SCAN": {"cell_angstrom": [10.5, 10.5, 31.0], "elements": "Si O O O O O O Si O Si O O Si O Si Si O O O O O O O Si O Si Si Si O Si O O Si O Si O O O Si Si O O O O O O Si Si O O O O O O Si Si O O O O O Si Si O O O O Si O Si O Si Hf O O Hf O O Hf Hf Hf O O Hf O O Hf O O O O O O Hf Hf O O Hf O O O O O O O O Hf O O Hf O O Hf Hf O O Hf O O O O O O Hf O Hf O O O Hf O O O Hf Hf Hf Hf O O O O O Hf Hf O O O O O O Nb O Nb Nb O Nb O O O O Nb Nb O O O O O Nb Nb O Nb O O O Nb O O O O O O Nb O Nb O O", "tags": "111010101010111010011001010101100011111010010110000111001101001101000001211112221112221121212212111211121112221221221211222121111212212121212222111111111111111111111111111111111111111111", "positions_angstrom": [[6.736, 4.368, 11.77], [3.286, 10.123, 10.473], [0.742, 7.219, 13.943], [4.388, 4.452, 6.028], [2.383, 7.994, 11.61], [7.135, 4.186, 5.961], [2.184, 4.153, 11.148], [8.097, 5.47, 6.336], [8.615, -0.066, 10.63], [2.338, 1.19, 5.772], [6.457, 1.246, 9.786], [5.652, 2.505, 7.405], [5.866, 7.74, 9.558], [7.136, 6.745, 9.687], [9.339, 3.65, 12.936], [0.326, 8.301, 8.397], [9.587, 8.492, 12.239], [5.387, 7.601, 8.005], [7.51, 8.94, 6.939], [6.375, 9.19, 10.007], [5.274, 4.774, 19.691], [2.685, 3.723, 7.74], [7.8, 0.941, 7.529], [1.137, 2.884, 10.998], [9.202, 10.196, 5.383], [7.002, -0.002, 10.71], [0.176, 9.542, 5.715], [1.862, -0.063, 14.854], [9.549, 5.746, 5.635], [3.358, 1.165, 10.928], [7.888, 1.167, 16.668], [5.148, 8.707, 5.744], [6.307, 1.23, 8.177], [0.181, 9.492, 7.329], [2.036, 9.123, 10.505], [4.627, 8.826, 12.77], [9.689, 8.289, 9.544], [4.67, 7.298, 10.544], [7.318, 5.28, 9.045], [5.132, 10.328, 6.0], [7.712, 3.413, 12.774], [1.743, 5.409, 5.8], [5.978, 4.854, 8.242], [10.222, 3.022, 11.76], [0.517, 6.892, 7.607], [3.479, 1.978, 9.518], [3.932, 7.634, 11.947], [0.481, 6.482, 6.033], [0.49, 7.967, 5.247], [2.345, 2.781, 5.314], [3.814, 0.568, 5.454], [6.647, 0.071, 12.277], [1.797, 8.458, 9.072], [5.695, 1.567, 14.743], [2.765, 4.144, 6.17], [6.256, 7.944, 6.675], [7.505, 4.31, 10.338], [5.963, 9.636, 15.002], [8.501, 5.274, 7.912], [4.48, 1.327, 12.038], [6.557, 0.323, 5.337], [7.849, 10.387, 6.268], [10.38, 8.587, 13.652], [0.69, 9.957, 10.839], [1.267, 0.123, 5.143], [0.947, 2.592, 9.415], [5.297, 0.058, 7.626], [2.272, 2.344, 8.485], [1.971, 1.234, 7.356], [5.749, 4.013, 6.851], [7.004, 6.656, 6.056], [9.716, 9.294, 10.836], [10.519, 1.508, 25.159], [9.137, 1.024, 14.467], [2.627, 3.652, 21.89], [6.625, 5.088, 21.334], [0.317, 4.966, 19.088], [4.121, 3.257, 25.586], [2.679, 6.755, 24.064], [5.27, 5.005, 25.152], [7.552, 5.498, 14.378], [6.956, 7.121, 15.34], [6.438, 0.345, 18.534], [10.517, 5.007, 25.167], [6.519, 5.006, 23.567], [6.561, -0.245, 25.533], [6.554, 1.479, 21.414], [3.96, 8.483, 19.845], [9.37, 6.758, 25.594], [10.414, 9.898, 21.723], [9.373, -0.236, 25.594], [7.96, -0.109, 22.047], [9.37, 3.256, 25.589], [5.268, 8.503, 25.157], [4.667, 8.518, 21.82], [1.269, 8.5, 23.582], [1.1, 5.332, 16.308], [1.122, 5.083, 21.357], [3.624, 4.305, 16.835], [1.312, 3.259, 25.532], [7.938, 4.573, 19.903], [9.29, 8.665, 14.84], [0.632, 1.405, 20.081], [3.797, 8.504, 23.77], [2.681, 0.075, 18.362], [2.594, 6.872, 17.936], [8.903, 8.476, 21.421], [9.048, 1.508, 23.77], [1.313, -0.243, 25.532], [7.934, 6.757, 24.06], [5.564, 3.344, 21.743], [4.121, 6.755, 25.584], [10.52, 8.507, 25.169], [3.959, 3.418, 20.453], [9.047, 8.509, 23.783], [3.793, 5.006, 23.768], [4.61, -0.172, 19.187], [1.276, 1.506, 23.576], [2.679, 6.962, 21.926], [2.985, 9.847, 21.936], [1.267, 5.01, 23.58], [3.8, 1.504, 23.775], [6.562, 3.262, 25.532], [9.733, 1.667, 21.608], [4.122, -0.247, 25.588], [1.446, 8.622, 21.396], [2.684, 2.818, 18.872], [9.868, 3.456, 14.5], [8.002, 2.89, 22.024], [7.935, -0.242, 24.066], [7.855, 6.764, 21.949], [9.046, 5.008, 23.779], [6.561, 6.752, 25.528], [4.269, 6.501, 19.321], [7.932, 3.259, 24.06], [8.405, 0.092, 18.55], [5.268, 1.506, 25.164], [9.197, 6.025, 15.413], [6.522, 1.512, 23.582], [10.465, 7.976, 17.214], [1.311, 6.758, 25.542], [6.522, 8.502, 23.575], [2.683, 3.255, 24.059], [2.684, -0.246, 24.061], [0.928, 9.802, 13.685], [10.472, 3.536, 21.526], [4.823, 9.603, 17.202], [5.164, 3.969, 11.682], [5.401, 6.937, 17.79], [8.621, 8.938, 19.579], [0.454, 5.481, 14.538], [8.366, 6.406, 17.814], [9.759, 1.844, 15.829], [9.012, 4.784, 18.44], [6.75, 5.766, 12.596], [1.966, 4.501, 17.832], [10.544, 7.061, 21.366], [5.673, 9.999, 21.052], [1.993, 1.684, 11.668], [3.856, 6.199, 12.736], [5.094, 0.093, 13.428], [5.351, 7.944, 16.183], [7.618, 9.123, 17.02], [10.21, 0.664, 17.613], [5.345, 6.741, 21.16], [4.763, 1.589, 20.177], [8.896, 3.489, 17.172], [3.463, 4.412, 12.537], [4.853, 3.296, 15.739], [0.932, 2.999, 17.274], [8.733, 7.749, 16.429], [3.334, 0.242, 14.275], [1.758, 4.595, 13.612], [9.431, 5.278, 13.033], [6.155, 0.491, 16.433], [1.143, 8.88, 19.427], [2.701, 5.128, 19.726], [1.123, 1.243, 15.475], [8.334, 1.41, 20.076], [6.365, 4.302, 15.486], [1.993, 9.339, 16.056], [1.684, 8.475, 17.726], [4.003, 7.34, 15.332], [1.364, 1.423, 18.451], [3.941, 3.45, 14.107], [4.96, 1.924, 17.059]]}, "run_times": ["melt and quench of 2 cells with the learned potential PET-MAD, 64 runs (186 atoms): 3,165 to 6,610 s each on 4 vCPUs (AMD EPYC, Intel Xeon).", "r²SCAN relaxation, 128 runs (186 atoms): 113 to 1,153 s each on 16 vCPUs (AMD EPYC, Intel Xeon).", "HSE06 single point, 4 runs (186 atoms): 591 to 1,228 s each on 16 vCPUs (AMD EPYC, Intel Xeon)."]}